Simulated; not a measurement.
{"formula": "La2YRhO6", "space_group": "P2_1/c", "property": "point defect", "of": {"defect": "Ho on La's site"}, "method": {"name": "r²SCAN supercell at one k-point, searched from several starting structures in PBEsol, relaxed in VASP, given its energies by single points in our DFT code, corrected for its size, and set against HSE06's band edges, with the 4f electrons of Ho held in the core, as many as Ho³⁺ has", "program": "VASP 6.6.1 for the supercells' structures, with our DFT code for their energies, our DFT code for the band edges and the permittivity, and pydefect 0.10.1 for the correction", "known_error": "This sort of defect wasn't checked systematically, but donors' levels deeper than 0.1 eV were 0.4 eV from measured ones on average, and anion vacancies' 0.6 eV; any level at which the 4f shell of Ho gains or loses an electron is missing, and so is any charge that needs one; formation energies were 0.5 eV off for Schottky and Frenkel pairs, nearly all in halides, and a like calculation of neutral oxygen vacancies was 0.8 eV off. All those tests but the oxygen vacancies' had VASP's energies for the supercells, and not our DFT code's. The cells weren't relaxed again in our DFT code, which would usually change the energies only slightly."}, "notes": ["Charges from +2 to −2 were calculated, in a supercell of 80 atoms whose images lie 11.4 Å apart. There, at one mean-value k-point, away from Γ, VASP relaxed 16 defect structures with PBEsol, and then, with r²SCAN, the best at each charge that the defect held. A relaxation stops, often at its first step in the second functional, once it is predicted to gain under 4 meV more in the first or 8 meV in the second, and that gain is counted. One that runs out of steps may have up to 50 meV left. The size correction (after Kumagai and Oba) uses a static permittivity of 21 to 23 by axis.", "The 4f electrons of Ho are held in the core, so any band edge, level or trapping that they would bring is left out.", "O₂ is taken as no richer than at 1000 K and 1 bar, and all else is at 0 K.", "An electron that might trap itself beside it wasn't sought. Only the nearest neighbours are listed, so longer bonds may be left out. In such a compound of Rh, HSE06's gap may be too wide as well as too narrow, and the levels' depths err with it. The edges' error also passes into the formation energies of charged states, and of those with a shallow or localised carrier.", "The remaining notes are on the crystal's structure and ground state.", "In our tests on compounds of Rh, Ir, Pd, Pt or Au with oxygen or a halogen, the gap in r²SCAN was typically 30 to 50% narrower than HSE06's, which may itself be too wide."], "caution": "Some of these results are doubtful; see the notes after them.", "structure": {"cell": {"a": 5.712, "b": 5.904, "c": 9.88, "beta": 124.25}, "sites": [["La", "4e", 0.2673, 0.0536, 0.7509], ["Y", "2a", 0, 0, 0], ["Rh", "2d", 0.5, 0, 0.5], ["O", "4e", 0.1536, 0.0382, 0.2612], ["O", "4e", 0.2649, 0.6949, 0.0554], ["O", "4e", 0.3678, 0.2098, 0.0563]], "relaxed_in": "r²SCAN", "starting_structure": "a calculated one from the Alexandria database"}, "values": {"host_band_gap_eV": 3.63, "stable_charges": [0], "transition_levels": [], "formation_energy_with_fermi_level_at_valence_band_top_eV": {"0": 0.7}, "formation_energy_with_fermi_level_in_mid_gap_eV": 0.7, "growth_for_these_energies": {"favours_the_defect": "most", "chemical_potentials_from_elements_at_0_K_eV": {"Ho": -7.13, "La": -6.47}, "in_equilibrium_with": ["the phases into which the crystal would decompose, in its place", "solid La₂O₃ from the Materials Project", "solid Y₂O₃ from the Materials Project", "solid Ho₁₉Y₁₃O₄₈ from the Materials Project"]}}, "ground_state": {"method": "r²SCAN", "program": "our DFT code", "energy_above_hull_meV_per_atom": 32, "magnetic_order": "none"}, "notes_on_the_results": {"notes": ["Aligned by the mean electrostatic potential, HSE06's valence-band top lies 0.99 eV below r²SCAN's, and its conduction-band bottom 0.57 eV above r²SCAN's, whose gap is 2.07 eV with the supercell's settings. Unless it is said below, a deep level stays put while those edges move, so its depth changes by that edge's shift.", "The formation energies and levels are from single points in our DFT code with r²SCAN, at the same k-point, on the structures that VASP relaxed: the perfect cell's and the defect's at charges of +2 and 0, and also as the trapped hole distorts it. The elements' energies are our DFT code's too, as the chemical potentials are. The structures, the spins, the orbitals that decide which states count and the relaxation that follows a capture are VASP's. So are r²SCAN's own gap and band edges above, and the energy by which the perfect crystal traps a carrier, which therefore compares only roughly with the energies here. Our DFT code holds the 4f electrons of Ho in the core too, with an f projector that was set by agreement with VASP.", "At a charge of 0, it has 7 O at 2.28 to 2.91 Å, where La had 7 O at 2.40 to 2.89 Å. At a charge of +1 the defect has the localised hole. 72% of its orbital is on one Rh. The Rh's 6 bonds to O, of 2.06 to 2.09 Å, shorten by between 0.01 and 0.08 Å.", "These energies put the crystal 32 meV per atom above its competing phases of other formulas, so it is taken as level with them, which narrows the chemical potentials' range or fixes them.", "The following capture's numbers are only for information, and aren't settled, since the energy of one of its two charges isn't. At a charge of +1 the defect can capture an electron from the conduction-band bottom, which frees 3.11 eV. The atoms then move, by 2.3 amu^½ Å in mass-weighted distance, and give 0.66 eV to phonons, so the emission peaks at 2.46 eV. Of that relaxation, 0.25 eV is the correction for the cell's size, mostly for the ions' polarisation beyond it. The motion and its forces are only those within the cell. By the forces that set off that motion, the phonons' mean energy is 69 meV, and so the Huang–Rhys factor is 9.6. That makes the band 0.50 eV wide at half its height in the cold, and 0.54 eV at 300 K. The two states' parabolas cross 2.3 eV up, which is the classical barrier to capture without light. Any error in HSE06's gap passes into these energies.", "A hole traps itself beside it by 0.50 eV, and in the perfect crystal by 0.46 eV, both by VASP, so the defect hardly binds it, and the energy and levels at a charge of +1 aren't counted.", "These numbers aren't settled, and are only for information. With the Fermi level at the valence-band top, the formation energy came out at 2.98 eV at a charge of +2 and 0.19 eV at +1. A localised carrier's energy is from an orbital of the distorted cell without it, and moves with its band edge from r²SCAN to HSE06. Counted from the valence-band top, the runs put the level (+1/0) at 0.52 eV."]}, "run_times": {"this_property": ["Our DFT code, r²SCAN single point (20 atoms, 36 k-points): 19 s on 4 vCPUs (Intel Xeon).", "Our DFT code, HSE06 single point with band energies (20 atoms, 36 k-points, bands at 6 k-points): 3.5 min on 16 vCPUs (Intel Xeon).", "Our DFT code, r²SCAN single point with band energies (20 atoms, 80 k-points, bands at 4 k-points): 24 s on 4 vCPUs (Intel Xeon).", "Our DFT code, r²SCAN DFPT Γ-point phonons, permittivity and Born charges with their ground state (20 atoms, 60 k-points, further k-points of its own for the field's response): 96 s on 16 vCPUs (Intel Xeon).", "pydefect, finite-size charge corrections, 24 runs: 2 to 4 s each on 4 vCPUs, summing to 59 s.", "Our DFT code, r²SCAN single point, 3 runs (80 atoms, 1 k-point): from 13 s to 14 s on 16 vCPUs (Intel Xeon), summing to 40 s.", "Our DFT code, r²SCAN single point (80 atoms, 1 k-point): 33 s on 4 vCPUs (Intel Xeon).", "Our DFT code, r²SCAN single point with band energies (20 atoms, 80 k-points, bands at 14 k-points): 26 s on 4 vCPUs (Intel Xeon).", "Its runs, timed or not, include those on the perfect crystal, and any on an element, but not those behind its hull of competing phases."]}}